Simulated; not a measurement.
{"formula": "NaPbFeO4", "space_group": "Pmc2_1", "property": "band gap", "method": {"name": "HSE06, without phonons or spin–orbit coupling, but for the values that name the coupling", "program": "dft", "known_error": "In our tests on 44 magnetic insulators of 3d metals, HSE06 missed the measured gap, mostly an edge of absorption, by 0.7 eV on average, and was usually too wide."}, "notes": ["Whether the gap is direct is judged in the zone of the magnetic cell, which is twice as large as the crystal's primitive cell and folds its bands.", "That is with the moments along c, and is only an estimate, since a magnet's band edges may be other states in the two methods.", "The remaining notes are on the crystal's structure and ground state.", "r²SCAN+U can choose the wrong magnetic order, or give one to a crystal that really has none."], "values": {"band_gap_eV": 2.04, "gap_type": "direct", "least_direct_gap_eV": 2.04, "band_gap_with_spin_orbit_eV": 2.05, "sizes_of_the_largest_moments_within_atomic_spheres_μB": {"Fe": 4.05}}, "structure": {"cell": {"a": 3.179, "b": 11.171, "c": 9.483}, "sites": [["Na", "2a", 0, 0.0957, 0], ["Na", "2b", 0.5, 0.3946, 0.4869], ["Pb", "2a", 0, 0.1417, 0.6772], ["Pb", "2a", 0, 0.3499, 0.161], ["Fe", "2b", 0.5, 0.1387, 0.3258], ["Fe", "2b", 0.5, 0.3678, 0.81], ["O", "2a", 0, 0.0338, 0.2742], ["O", "2a", 0, 0.2559, 0.365], ["O", "2a", 0, 0.3347, 0.6704], ["O", "2a", 0, 0.4065, 0.9431], ["O", "2b", 0.5, 0.0872, 0.5313], ["O", "2b", 0.5, 0.1879, 0.8289], ["O", "2b", 0.5, 0.2176, 0.1296], ["O", "2b", 0.5, 0.4665, 0.2316]], "relaxed_in": "r²SCAN+U (U = 2.5 eV on Fe)", "starting_structure": "a guess, made by putting other elements into another crystal's structure, and relaxing or resizing it with learned potentials"}, "ground_state": {"method": "r²SCAN+U", "program": "dft", "energy_above_hull_meV_per_atom": 27, "band_gap_eV": 1.17, "band_gap_with_spin_orbit_eV": 1.19, "magnetic_order": "antiferromagnetic"}, "notes_on_the_results": {"notes": ["The gap with spin–orbit coupling is HSE06's, plus the 0.01 eV that the coupling adds to the gap in r²SCAN+U on this structure."]}, "run_times": {"this_property": ["HSE06 single point with band energies (56 atoms, 12 k-points, bands at 8 k-points, spin-polarised): 3.3 min on 32 vCPUs (Intel Xeon)."]}}